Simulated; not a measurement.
{"formula": "LaCoIn2Te", "space_group": "P4/mmm", "property": "relaxed structure and formation energy", "method": {"name": "r²SCAN+rVV10", "program": "dft"}, "notes": ["A learned potential took the relaxation's first steps, and DFT finished it. No distortion of lower symmetry was looked for, except any that an order of spins or orbitals brings, so the crystal may be unstable against one.", "The values with spin–orbit coupling rest on a further run, with no atom moved. All the others leave it out.", "The hull is built from a list of measured and predicted phases of these elements, in the same method. Most of those were relaxed by a learned potential and then loosely by DFT, which in a few left the potential's cell as it was.", "In our tests the cohesive energies of 22 transition metals missed by 0.4 eV per atom on average, and a compound carries its elements' errors in proportion.", "The states at the Fermi level are averaged over about 0.1 eV.", "Our list of phases has no other structure of this formula, so none was compared.", "r²SCAN puts the magnetic metals Cr, Fe and Co too low in energy beside many of their compounds, so this crystal's energy above the hull may be too high."], "structure": {"cell": {"a": 4.969, "c": 5.098}, "sites": [["La", "1a", 0, 0, 0], ["Co", "1b", 0, 0, 0.5], ["In", "2e", 0, 0.5, 0.5], ["Te", "1c", 0.5, 0.5, 0]], "relaxed_in": "r²SCAN+rVV10", "before_relaxation": {"source": "a calculated one from the Alexandria database", "space_group": "P4/mmm", "cell": {"a": 5.017, "c": 5.158}, "sites": [["La", "1a", 0, 0, 0], ["Co", "1b", 0, 0, 0.5], ["In", "2e", 0, 0.5, 0.5], ["Te", "1c", 0.5, 0.5, 0]]}}, "values": {"formation_energy_eV_per_atom": -0.647, "energy_above_hull_meV_per_atom": 148, "cohesive_energy_eV_per_atom": 4.05, "band_gap_eV": 0.0, "states_at_fermi_level_per_eV_per_atom": 0.19, "unenhanced_sommerfeld_coefficient_mJ_per_K2_per_mol_of_atoms": 0.46, "density_g_per_cm3": 7.32, "volume_Å3_per_atom": 25.17, "magnetic_order": "none", "formation_energy_with_spin_orbit_eV_per_atom": -0.647, "band_gap_with_spin_orbit_eV": 0.0, "states_at_fermi_level_with_spin_orbit_per_eV_per_atom": 0.19, "dimensions_of_bonding": 3, "is_polar": false, "nearest_neighbours_Å": {"Co–In": 2.48, "La–Co": 2.55, "La–Te": 3.51}, "neighbours": {"La": "2 Co at 2.55 Å (180° apart), 4 Te at 3.51 Å and 8 In at 3.56 Å", "Co": "4 In at 2.48 Å and 2 La at 2.55 Å", "In": "2 Co at 2.48 Å (180° apart), 4 In at 3.51 Å, 4 La at 3.56 Å and 4 Te at 3.56 Å", "Te": "4 La at 3.51 Å and 8 In at 3.56 Å"}, "lowest_mixture_of_other_formulas": [{"formula": "La2Te3", "space_group": "Pnma", "share_of_atoms": 0.333, "formation_energy_eV_per_atom": -1.885, "structure_is_by_analogy": true}, {"formula": "CoIn3", "space_group": "P4_2/mnm", "share_of_atoms": 0.267, "formation_energy_eV_per_atom": -0.018, "structure_is_from": "the Materials Project"}, {"formula": "LaIn3", "space_group": "P6_3/mmc", "share_of_atoms": 0.267, "formation_energy_eV_per_atom": -0.609, "structure_is_by_analogy": true}, {"formula": "Co", "share_of_atoms": 0.133}], "energy_above_that_mixture_meV_per_atom": 148}, "notes_on_the_results": {"notes": ["Through its 4 Te, La shares edges with 4 La and 8 In, and corners with 4 La (La–Te–La 180°) and 16 In. Through its 4 Te, In shares edges with 4 La and 8 In, and corners with 8 La and 12 In (In–Te–In 121 to 180°). That count leaves out Co.", "The formation energy is relative to double hcp La, ferromagnetic fcc Co (lower in r²SCAN+rVV10 than its usual form), fcc In and trigonal Te.", "No lower state came from starting with parallel spins.", "Its electrons could fill whole bands, but these overlap the next by at least 0.98 eV."], "on_the_method": {"known_error": "On compounds with a large volume per atom in our tests, it missed measured formation enthalpies by 0.06 eV per atom and volumes by 1.7% on average. Its competing phases and elements may have used any of our builds. Put on one zero, their energies agreed within 0.13 meV per atom in nine of ten, but about one magnetic run in fifty ended in another state."}}, "run_times": {"relaxation_and_ground_state": ["The learned potential PET-OMat, first guess at the structure, which DFT may not use (5 atoms): 8 s on 4 vCPUs (Intel Xeon).", "r²SCAN+rVV10 single point, 5 runs (5 atoms): from 6 s (250 k-points, light settings) to 14 s (250 k-points, spin-polarised, light settings) on 4 vCPUs (AMD EPYC), summing to 49 s.", "r²SCAN+rVV10 relaxation (5 atoms, 288 k-points, 5 steps): 17 s on 4 vCPUs (AMD EPYC).", "r²SCAN+rVV10 single point with band energies (5 atoms, 360 k-points, bands at 165 k-points): 12 s on 4 vCPUs (AMD EPYC).", "r²SCAN+rVV10 single point with density of states (5 atoms, 128 k-points, 1,024-point k-mesh for the density of states): 13 s on 4 vCPUs (AMD EPYC).", "r²SCAN+rVV10+SOC single point with density of states (5 atoms, 128 k-points, 1,024-point k-mesh for the density of states): 11 s on 16 vCPUs (AMD EPYC).", "Together these used 9.5 vCPU-minutes."]}}